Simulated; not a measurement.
{"formula": "KBi2Cl8", "space_group": "Cmmm", "property": "optical response and colour of a metal", "method": {"name": "r²SCAN+rVV10", "program": "dft", "known_error": "In our tests on 21 metals, its reflectance near 633 nm missed the measured one by 4 percentage points in the median, but by 19 to 28 in copper, TiN and AuAl₂, and in an earlier test by 38 in VN."}, "notes": ["The spectrum is that of independent particles, without local fields or spin–orbit coupling. The free electrons' damping isn't calculated, but taken as 0.1 eV. The transitions between bands are smeared by 0.1 eV, and their lifetimes, which would smooth peaks and dips, are left out.", "A reflectance is a flat surface's at normal incidence, and the colour is that of its mirror reflection in daylight. They and ε are means over polarisations. The film is free-standing and has that mean ε, and the sunlight is AM1.5G. The sphere is far smaller than the wavelength, and a value for a range is a mean over photon energy. The dip is the lowest clear local minimum from 390 to 750 nm, and its place is only rough.", "The lowest plasmon is taken as the first energy at which ε₁ rises through zero with an ε₂ under 2, or under 5 if that zero is sharp. The strongest peak of energy loss can lie far higher."], "caution": "Some of these results are doubtful; see the notes after them.", "values": {"unscreened_plasma_energy_of_free_electrons_eV": 2.24, "least_unscreened_plasma_energy_over_polarisations_eV": 0.04, "polarisation_of_plasmon_and_onset": "along c", "lowest_plasmon_eV": 1.73, "interband_onset_eV": 3.45, "width_of_clear_window_above_plasmon_eV": 1.72, "reflectance_percent": {"450 nm": 15, "550 nm": 11, "633 nm": 10, "650 nm": 10}, "permittivity_at_633_nm": {"ε1": 3.7, "ε2": 0.14}, "dip_in_reflectance": {"wavelength_nm": 650, "reflectance_percent": 10}, "interband_ε2": {"0.5 eV": 0.0, "0.75 eV": 0.0, "1 eV": 0.0, "1.25 eV": 0.01, "1.5 eV": 0.04, "2 eV": 0.07, "3 eV": 0.07, "5 eV": 7.9}, "colour_CIELAB": {"L*": 40, "a*": 0, "b*": -8, "C*": 8}, "sunlight_absorbed_by_an_opaque_piece_percent": 75, "daylight_through_a_10_nm_film_percent": 96, "width_of_hyperbolic_range_eV": 1.37, "absorption_of_a_small_sphere_in_water_um2_per_um3": {"400 to 700 nm": 0.66, "700 to 1350 nm": 13}, "mean_interband_ε2_from_800_to_2500_nm": 0.01}, "structure": {"cell": {"a": 8.571, "b": 13.368, "c": 5.288}, "sites": [["K", "2a", 0, 0, 0], ["Bi", "4j", 0, 0.2962, 0.5], ["Cl", "4i", 0, 0.2484, 0], ["Cl", "4l", 0, 0.5, 0.2445], ["Cl", "8q", 0.1888, 0.1313, 0.5]], "relaxed_in": "r²SCAN+rVV10", "starting_structure": "a calculated one from the Alexandria database"}, "ground_state": {"method": "r²SCAN+rVV10", "program": "dft", "energy_above_hull_meV_per_atom": 51, "magnetic_order": "none"}, "notes_on_the_results": {"notes": ["The free electrons' plasma energy is 2.24 eV (0.0 along a, 0.1 along b and 3.9 along c). The plasmon is given for light polarised along c, where the crystal conducts best. With the transitions between bands, the lowest plasmon lies at 1.73 eV, where that polarisation's ε₁ rises through zero and ε₂, with the free electrons' part, is 0.38. By axis, the lowest plasmons are: 7.45 eV along a, 7.04 eV along b and 1.73 eV along c.", "Up to 8 eV, the mean ε₂ of the transitions between bands has a local peak of 8.2 at 5.1 eV. For light polarised along c, the ε₂ of the transitions between bands first reaches 1 at 3.45 eV. It stays under 1 from the plasmon up to 3.45 eV, which is a clear window of 1.72 eV.", "At 633 nm, by axis, ε is 5.0 + 0.03i along a, 4.9 + 0.07i along b and 1.2 + 0.32i along c. Depending on the polarisation, it reflects 14% along a, 14% along b and 1% along c, a contrast of 14 points by the unrounded values.", "Between 0.5 and 5 eV, a small sphere of it in water absorbs with its most prominent peak at 1.34 eV, where its cross-section for each volume is 73 μm² per μm³ and ε is −3.5 + 0.66i for the polarisation that absorbs most. The sphere's plasmon needs ε₁ near −3.5 and a small ε₂.", "From 0.3 eV, the lowest energy that is looked at, to 1.67 eV the crystal is hyperbolic: ε₁ is negative for one polarisation and positive for another, and in both larger in size than ε₂. The loss matters least at 1.02 eV, where ε is 4.7 + 0.00i along a, 4.6 + 0.00i along b and −9.7 + 1.4i along c. Its upper end is set by the negative ε₁, and just beyond it ε is −0.33 + 0.40i along c.", "Its free electrons move almost only along one direction. Such a metal often opens a gap by a Peierls distortion, which needs a larger cell or less symmetry than the relaxation allows.", "The remaining notes are on the crystal's structure and ground state.", "The ground state's Fermi level lies about 1.3 eV below a gap of about 0.6 eV, with 1 hole between them for every 11 atoms.", "By the formula's charges, its Bi has a partly filled s shell, so in the real crystal those ions may split into two valences and open a gap. In our tests BaBiO₃, SrBiO₃ and BiO₂ were metals with one Bi site, but had gaps in lower forms with two."]}, "run_times": {"this_property": ["r²SCAN+rVV10 single point with independent-particle optics (11 atoms, 200 k-points, 100-point k-mesh for the optics, 131 bands, k·p interpolation between the k-points): 40 s on 4 vCPUs (AMD EPYC)."]}}